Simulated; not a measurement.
{"molecule": "MoO2(Me-amd)", "what": "The cross section and rate for the ionisation of (N,N'-dimethylacetamidinato)dioxomolybdenum by electrons, with its polarisability, in the gas", "formula": "C4H9MoN2O2", "ligands": {"Me-amd": "N,N'-dimethylacetamidinato"}, "about": "Each species is calculated as one molecule in vacuum, in its lowest form found. Molecules are chosen to fill series, and some have never been made.", "series": ["The ions of MoO2X, in the gas", "The ions of MoOₙ(Me-amd), in the gas", "The ions of MoO2(Me-amd)ₙ, in the gas"], "method": {"structure": "The lowest form found of the neutral, a doublet, from starts that the learned potential OrbMol-v2 proposed. It was relaxed in ωB97X-D3(BJ), in PySCF.", "cross_section": "The binary-encounter-Bethe (BEB) model of Kim and Rudd (Phys. Rev. A 50, 3954), a formula with no fitted constant, on the binding and kinetic energies of Hartree–Fock orbitals from PySCF 2.15.1. Those are in def2-TZVP. The level with the largest share (91%) of the orbital that ωB97X-D3(BJ)'s ion lacks is moved to ωB97M-V's vertical ionisation energy, as is any that lies above that, and the others keep Hartree–Fock's energies, which are often too deep. The rates depend strongly on those levels, so they're rougher than the peak. It's the total over all the ions that a collision gives, but leaves out excitation followed by autoionisation. Orbitals of like energies are listed together. Atoms beyond Ne have that basis uncontracted, and SBKJC core potentials, after Huo and Kim (Chem. Phys. Lett. 319, 576). Ionisation from those cores is left out.", "on_G₀W₀'s_levels": "The same sum, on ωB97X-D3(BJ)'s orbitals in that basis, with their binding energies from PySCF's G₀W₀ (density-fitted, by analytic continuation), and with no level moved. Each estimates a band of the photoelectron spectrum, without spin–orbit coupling, though beyond about 20 eV a real band often breaks up into satellites. Levels that DFT puts deeper than 40 eV only keep DFT's energies, and are marked so. A level's make-up is Löwdin's, in the free atoms' orbitals. Each spin has levels of its own, which only roughly stand for the ion's multiplets.", "dipole_and_polarisability": "ωB97M-V without its VV10 term, in PySCF, with all electrons in x2c-TZVPPall and diffuse functions. The polarisability is the electronic part alone, from the dipole in small static fields."}, "checks_against_measurements": ["On 1 measured peak cross section of a transition metal's compound, BEB on Hartree–Fock's levels is off by 0.30 Å² (2.0%), but that is too few to judge. BEB on G₀W₀'s levels is off by 9.7%.", "The rates, and the cross sections away from the peak, aren't checked.", "On 23 measured first photoelectron bands of transition metals' compounds (mostly closed shells), G₀W₀ is off by a mean of 0.25 eV (2.6%) and at most 0.7 eV, which passes the limit of 5% that was set beforehand. Their deeper levels aren't checked.", "On 16 measured polarisabilities (of hydrides, halides, three metallocenes and OsO4), ωB97M-V is off by a mean of 0.31 Å³ (3.6%), which passes the limit of 6% that was set beforehand, as do its trends. It had no case like this one, so this counts as unchecked."], "vertical_ionisation_energy_eV": {"ωB97M-V": 7.78, "PBE0-D3(BJ)": 7.66, "r²SCAN-D4": 7.44, "B2GP-PLYP-D3(BJ)": 7.27}, "Hartree–Fock_orbitals_[binding_eV,kinetic_eV,electrons]": [[10.0, 45.8, 2], [10.0, 59.2, 1, "moved to the ionisation energy"], [11.2, 50.1, 1], [11.5, 63.0, 1], [12.0, 63.4, 1], [12.5, 55.4, 2], [12.9, 43.9, 1], [13.1, 51.7, 1], [13.5, 45.3, 3], [14.0, 59.9, 1], [14.1, 53.7, 1], [14.3, 40.8, 2], [15.1, 53.0, 3], [15.2, 57.3, 1], [15.8, 38.7, 2], [16.1, 33.3, 2], [16.4, 29.0, 4], [16.8, 27.4, 2], [18.2, 27.5, 2], [19.0, 35.5, 4], [20.5, 42.2, 2], [24.9, 41.9, 2], [27.2, 37.9, 2], [28.3, 39.0, 2], [31.7, 82.6, 1], [32.4, 81.9, 2], [32.5, 50.9, 2], [33.1, 81.4, 1], [35.9, 49.9, 2], [50.9, 51.6, 1], [52.0, 49.7, 1], [54.0, 49.8, 4], [83.5, 33.1, 1], [85.2, 32.9, 1], [307.6, 436.0, 8], [424.0, 601.8, 4], [558.7, 794.6, 4]], "BEB_cross_section_Å²": {"8 eV": 0.0159, "10 eV": 0.177, "12 eV": 0.576, "15 eV": 1.8, "20 eV": 5.4, "30 eV": 11.6, "50 eV": 17.4, "70 eV": 19.1, "100 eV": 19.2, "200 eV": 16.0, "500 eV": 9.75, "1000 eV": 6.0}, "its_peak": {"eV": 86, "Å²": 19.4}, "BEB_rate_coefficient_for_Maxwellian_electrons_m³_per_s": {"kT = 2 eV": {"value": 3.8e-16, "with_the_methods'_highest_and_lowest_ionisation_energies": [3.8e-16, 4.5e-16]}, "kT = 3 eV": {"value": 2.9e-15, "with_the_methods'_highest_and_lowest_ionisation_energies": [2.9e-15, 3.2e-15]}, "kT = 5 eV": {"value": 2e-14, "with_the_methods'_highest_and_lowest_ionisation_energies": [2e-14, 2.1e-14]}, "kT = 10 eV": {"value": 1.1e-13, "with_the_methods'_highest_and_lowest_ionisation_energies": [1.1e-13, 1.2e-13]}}, "on_G₀W₀'s_levels": {"G₀W₀_levels_[binding_eV,kinetic_eV,electrons,make-up]": [[7.7, 56.2, 1, "57% Mo 4d, 31% O 2p"], [9.1, 48.1, 2, "79% N 2p"], [10.1, 65.6, 2, "98% O 2p"], [10.8, 56.7, 3, "71% O 2p"], [11.3, 48.1, 1, "38% N 2p"], [11.5, 51.6, 1, "37% N 2p, 25% O 2p"], [11.7, 60.2, 1, "52% O 2p"], [12.0, 50.4, 2, "32% O 2p, 24% C 2p"], [12.3, 52.7, 2, "60% O 2p, 36% Mo 4d"], [13.0, 42.5, 2, "26% N 2p, 23% C 2p"], [13.1, 55.9, 2, "58% O 2p, 30% Mo 4d"], [13.3, 46.7, 2, "31% O 2p, 21% C 2p"], [14.6, 37.2, 2, "48% C 2p, 23% H 1s"], [14.9, 36.7, 2, "51% C 2p, 27% H 1s"], [15.3, 29.4, 4, "58% C 2p, 31% H 1s"], [15.6, 28.0, 2, "53% C 2p, 29% H 1s"], [16.6, 27.8, 2, "53% C 2p, 24% N 2p"], [17.2, 35.5, 4, "46% C 2p, 26% N 2p"], [18.3, 43.0, 2, "35% C 2p"], [22.1, 43.5, 2, "32% C 2s, 29% H 1s"], [23.9, 38.9, 2, "39% C 2s, 24% H 1s"], [24.7, 40.3, 2, "50% C 2s, 25% H 1s"], [26.3, 85.0, 2, "83% O 2s"], [27.0, 82.2, 2, "81% O 2s"], [27.5, 51.5, 2, "45% N 2s, 25% C 2p"], [30.2, 50.6, 2, "41% N 2s, 32% C 2s"], [46.1, 50.2, 2, "96% Mo 4p", "DFT's"], [47.2, 49.7, 4, "94% Mo 4p", "DFT's"], [73.7, 33.1, 2, "96% Mo 4s", "DFT's"], [281.3, 435.5, 8, "99% C 1s", "DFT's"], [392.8, 601.3, 4, "100% N 1s", "DFT's"], [522.3, 793.9, 4, "100% O 1s", "DFT's"]], "BEB_cross_section_Å²": {"8 eV": 0.0208, "10 eV": 0.304, "12 eV": 1.07, "15 eV": 3.2, "20 eV": 7.94, "30 eV": 15.0, "50 eV": 21.2, "70 eV": 22.9, "100 eV": 22.8, "200 eV": 18.6, "500 eV": 11.2, "1000 eV": 6.85}, "its_peak": {"eV": 80, "Å²": 23.1}, "BEB_rate_coefficient_for_Maxwellian_electrons_m³_per_s": {"kT = 2 eV": 6.4e-16, "kT = 3 eV": 4.7e-15, "kT = 5 eV": 2.9e-14, "kT = 10 eV": 1.5e-13}, "agreement": "Its first level, at 7.73 eV, is 1% below ωB97M-V's vertical ionisation energy. Its peak is 19% above that on Hartree–Fock's levels, and its rate at kT = 3 eV is 60% above theirs."}, "in_ωB97M-V": {"dipole_moment_D": 7.72, "mean_polarisability_Å³": 16.0}, "atoms_in_ωB97X-D3(BJ)_Å": "Mo 0.000 0.000 0.000; O -1.205 1.189 0.018; O 1.454 0.354 0.788; C 0.381 -0.970 -3.172; N 0.102 -1.124 -1.761; C -0.522 -2.163 -1.218; C -1.012 -3.363 -1.972; N -0.698 -1.971 0.086; C -1.416 -2.873 0.958; H 0.868 0.001 -3.330; H 1.068 -1.752 -3.540; H -0.538 -0.990 -3.782; H -2.069 -3.210 -2.243; H -0.438 -3.515 -2.894; H -0.949 -4.266 -1.350; H -2.456 -3.035 0.626; H -1.448 -2.438 1.966; H -0.914 -3.853 1.033", "run_times": ["ωB97X-D3(BJ) relaxations of a neutral species, with its vibrations, and its single points in four functionals and with spin–orbit coupling, and its ions at that structure, its Hartree–Fock orbitals and its dipole in small fields, in PySCF (18 atoms): 2,548 s on 8 vCPUs (Intel Xeon).", "ωB97X-D3(BJ) single points of a neutral and its cation, with the neutral's Hartree–Fock orbitals and G0W0 levels, in PySCF (18 atoms): 499 s on 8 vCPUs (AMD EPYC)."]}